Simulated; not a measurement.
{"formula": "C7H18N2O6", "space_group": "P2_1", "property": "band gap", "method": {"name": "HSE06, without phonons or spin–orbit coupling, but for the values that name the coupling", "program": "dft", "known_error": "In our tests on crystals of molecules or rare-gas atoms, HSE06's gap was 2 to 4.6 eV narrower than our G₀W₀'s and 3.8 narrower than one measured band gap, though 0.3 above one edge of absorption."}, "notes": ["Coordinates of k are in the reciprocal axes of the conventional cell."], "values": {"band_gap_eV": 5.43, "gap_type": "indirect", "valence_top_at": "Γ", "conduction_bottom_at": "zone-boundary point k = (0.5, 0, −0.5)", "least_direct_gap_eV": 5.46, "least_direct_gap_at": "zone-boundary point k = (0.5, 0, −0.5)", "band_gap_with_spin_orbit_eV": 5.43}, "structure": {"cell": {"a": 8.117, "b": 7.088, "c": 9.641, "beta": 103.27}, "sites": [["C", "2a", 0.1142, 0, 0.1558], ["C", "2a", 0.1323, 0.8254, 0.2482], ["C", "2a", 0.2042, 0.1974, 0.3676], ["C", "2a", 0.2208, 0.0245, 0.4613], ["C", "2a", 0.239, 0.3144, 0.1356], ["C", "2a", 0.3133, 0.5615, 0.6237], ["C", "2a", 0.3577, 0.4086, 0.7429], ["H", "2a", -0.0187, 0.9161, 0.3851], ["H", "2a", -0.0126, 0.0613, 0.1394], ["H", "2a", 0.0391, 0.7197, 0.2004], ["H", "2a", 0.0781, 0.2604, 0.347], ["H", "2a", 0.1275, 0.7496, 0.4564], ["H", "2a", 0.1186, 0.3876, 0.1239], ["H", "2a", 0.1409, 0.9678, 0.0524], ["H", "2a", 0.1873, 0.0588, 0.5614], ["H", "2a", 0.2096, 0.0471, 0.8021], ["H", "2a", 0.2278, 0.8412, 0.8629], ["H", "2a", 0.2592, 0.766, 0.2622], ["H", "2a", 0.2583, 0.2697, 0.0323], ["H", "2a", 0.2984, 0.3016, 0.4155], ["H", "2a", 0.3431, 0.4048, 0.1879], ["H", "2a", 0.3495, 0.9693, 0.4845], ["H", "2a", 0.3591, 0.0864, 0.2438], ["H", "2a", 0.422, 0.5923, 0.9488], ["H", "2a", 0.4144, 0.7547, 0.057], ["O", "2a", 0.1456, 0.9345, 0.814], ["O", "2a", 0.1595, 0.5674, 0.5567], ["O", "2a", 0.2485, 0.2889, 0.7512], ["O", "2a", 0.3439, 0.672, 0.9845], ["O", "2a", 0.4294, 0.6631, 0.6025], ["O", "2a", 0.5042, 0.4225, 0.8243], ["N", "2a", 0.1057, 0.8724, 0.391], ["N", "2a", 0.238, 0.1458, 0.2265]], "relaxed_in": "r²SCAN+rVV10", "starting_structure": "a measured one from the Crystallography Open Database"}, "ground_state": {"method": "r²SCAN+rVV10", "program": "dft", "energy_above_hull_meV_per_atom": 115, "band_gap_eV": 4.07, "magnetic_order": "none"}, "notes_on_the_results": {"notes": ["Spin–orbit coupling doesn't change the gap in r²SCAN on this structure, and so is taken not to change HSE06's."]}, "run_times": {"this_property": ["HSE06 single point with band energies (66 atoms, 12 k-points, bands at 6 k-points): 69 s on 16 vCPUs (Intel Xeon).", "r²SCAN single point, 2 runs (66 atoms): 14 s (18 k-points) and 40 s (80 k-points) on 16 vCPUs (Intel Xeon).", "r²SCAN single point with band energies, 2 runs (66 atoms, 18 k-points): 27 s (bands at 26 k-points) and 60 s (bands at 68 k-points) on 16 vCPUs (Intel Xeon).", "r²SCAN+SOC single point with band energies (66 atoms, 18 k-points, with a search for the band edges over many further k-points): 4.5 min on 16 vCPUs (Intel Xeon).", "Together these used 2.1 vCPU-hours.", "Of these, the runs added for a study of the band edges with spin–orbit coupling (methods run: r²SCAN, r²SCAN+SOC) used 1.8 vCPU-hours.", "A calculation may also rest on runs that weren't added for it."]}}